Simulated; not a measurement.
{"formula": "FrHS2O6F2", "space_group": "C2/c", "property": "electric field gradients and quadrupole couplings", "method": {"name": "r²SCAN", "program": "dft", "known_error": "In our tests on 74 crystals, 83 quadrupole couplings of various elements lay typically 10% from the measured ones, and within 25% four times in five, though small ones can be far off."}, "notes": ["The gradients are for atoms at rest. Vzz is the tensor's principal value of largest size. A coupling is the size of eQVzz/h, for the isotope's tabulated quadrupole moment Q (Stone, IAEA, INDC(NDS)-0833, 2021). A site's number counts its element's sites in the structure's order.", "We haven't compared a gradient at Fr with measurement, so the known error doesn't cover it.", "Our tests had no ²H. Where water or a CH₃, NH₃ or NH₄ group turns, a measured coupling is an average, and can be far smaller.", "The values leave out spin–orbit coupling.", "The remaining notes are on the crystal's structure and ground state.", "Nearly all the compounds of Fr from which the hull is built are copies of like elements' compounds, so a missing competing phase is likelier than usual.", "The gap in r²SCAN is typically 20 to 30% too narrow, by our tests."], "caution": "Some of these results are doubtful; see the notes after them.", "values": {"sites": {"Fr": {"Vzz_1e21_V_per_m2": 4.9, "asymmetry": 0.97}, "H": {"Vzz_1e21_V_per_m2": 0.54, "asymmetry": 0.72, "isotope": "2H", "quadrupole_coupling_size_MHz": 0.037, "highest_NQR_line_MHz": 0.035}, "S": {"Vzz_1e21_V_per_m2": 9.08, "asymmetry": 0.58, "isotope": "33S", "quadrupole_coupling_size_MHz": 15.2, "highest_NQR_line_MHz": 8.04}, "O1": {"Vzz_1e21_V_per_m2": 12.4, "asymmetry": 0.16, "Vzz_axis": "towards a neighbouring S", "isotope": "17O", "quadrupole_coupling_size_MHz": 7.66, "highest_NQR_line_MHz": 2.29}, "O2": {"Vzz_1e21_V_per_m2": 12.4, "asymmetry": 0.17, "Vzz_axis": "towards a neighbouring S", "isotope": "17O", "quadrupole_coupling_size_MHz": 7.66, "highest_NQR_line_MHz": 2.28}, "O3": {"Vzz_1e21_V_per_m2": 14.2, "asymmetry": 0.31, "Vzz_axis": "towards a neighbouring S", "isotope": "17O", "quadrupole_coupling_size_MHz": 8.8, "highest_NQR_line_MHz": 2.59}, "F": {"Vzz_1e21_V_per_m2": 24.1, "asymmetry": 0.01}}}, "structure": {"cell": {"a": 13.908, "b": 7.782, "c": 9.627, "beta": 129.74}, "sites": [["Fr", "4e", 0, 0.1163, 0.25], ["H", "4c", 0.25, 0.25, 0], ["S", "8f", 0.1719, 0.3477, 0.7211], ["O", "8f", 0.0781, 0.2177, 0.6483], ["O", "8f", 0.2197, 0.3847, 0.6301], ["O", "8f", 0.227, 0.1649, 0.0797], ["F", "8f", 0.1043, 0.4803, 0.2053]], "relaxed_in": "r²SCAN", "starting_structure": "a guess, made by putting other elements into another crystal's structure, with its cell estimated from like compounds, by learned potentials and a fit to DFT's volumes"}, "ground_state": {"method": "r²SCAN", "program": "dft", "energy_above_hull_meV_per_atom": 0, "magnetic_order": "none"}, "notes_on_the_results": {"notes": ["By Löwdin's projections, O1's p orbital along the axis of Vzz holds 1.46 electrons, and the two across it 1.75 each on average; O2's p orbital along the axis of Vzz holds 1.46 electrons, and the two across it 1.75 each on average; O3's p orbital along the axis of Vzz holds 1.41 electrons, and the two across it 1.78 each on average. These counts move charge from anions to cations, so they compare only between sites with like neighbours, and to about 0.03 electron. In our tests such counts followed large changes of a gradient, but not always those of about 10%.", "Where the asymmetry is near 1, Vzz's sign and axis say little."]}, "run_times": {"this_property": ["r²SCAN single point with electric field gradients (24 atoms, 96 k-points): 21 s on 16 vCPUs (Intel Xeon).", "r²SCAN single point (24 atoms, 96 k-points): 25 s on 16 vCPUs (Intel Xeon).", "Together these used 12 vCPU-minutes."]}}